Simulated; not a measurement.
{"formula": "Cs2NaTlSb2", "space_group": "Ibam", "property": "orbital make-up of the electronic states", "method": {"name": "r²SCAN+rVV10, with Löwdin's projections of the states", "program": "our DFT code", "known_error": "In our tests on 61 crystals, our DFT code and VASP agreed within 0.05 eV on a centre and 1 point on a share nine times in ten, but another choice of orbitals often changes a share by 10 to 60% of itself, and typically moves a centre by 0.1 eV, or by 0.3 for an early metal's d and 0.7 for a metal's p."}, "notes": ["Our DFT code projects the states on free atoms' orbitals, made orthogonal by Löwdin's method, and our own script averages over energy, so counts and shares are approximate.", "A shell's centre is the mean energy of the middle 80% of its filled states, over all its element's atoms, and its marks are the means around their 10% and 90% points. Its count includes its share of the bonds, so a formally empty shell has one too.", "Energies are from the valence-band top, and states are counted down to −17 eV. A shell may have gaps between its marks, so its centre is a mean and needn't be a level. Weight in a distant band can pull a mark far out, and the centre too.", "The shares of the highest filled and the lowest empty state are means over any states that are degenerate with them. Those within 0.3 eV can differ, since a flatter band nearby can outweigh that state.", "The rest of the states lies in shells that aren't named, such as most elements' outer s, or in no orbital, as between the atoms. Most metals' empty p shells aren't projected on, so their neighbours' counts and shares take in part of that weight.", "The empty d shell of Cs isn't projected on, so the other atoms' shares take in part of that weight.", "These states are calculated without spin–orbit coupling, which would split Cs 5p, Sb 5p and Tl 6p, and could mix or swap the make-up of the band edges.", "The remaining notes are on the crystal's structure and ground state.", "The ground state's two gaps alone don't show whether spin–orbit coupling has inverted the bands.", "With spin–orbit coupling a gap in r²SCAN+rVV10 is usually too narrow, unless the bands are inverted, so it needn't be nearer the real one than the gap without."], "caution": "The crystal's structure or ground state is in some doubt; see the notes after the results.", "values": {"filled_shells": {"Cs 5p": {"electrons_per_atom": 5.9, "centre_eV": -9.64, "lower_mark_eV": -9.9, "upper_mark_eV": -9.1}, "Tl 6s": {"electrons_per_atom": 1.4, "centre_eV": -6.31, "lower_mark_eV": -9.8, "upper_mark_eV": -5.2}, "Tl 6p": {"electrons_per_atom": 1.8, "centre_eV": null, "lower_mark_eV": null, "upper_mark_eV": -1.1}, "Sb 5s": {"electrons_per_atom": 1.7, "centre_eV": -8.24, "lower_mark_eV": -10.2, "upper_mark_eV": -5.5}, "Sb 5p": {"electrons_per_atom": 4.1, "centre_eV": -1.24, "lower_mark_eV": -3.8, "upper_mark_eV": -0.4}}, "shares_within_0.3_eV_of_the_valence_band_top_percent": {"Sb 5p": 93, "Tl 6p": 1, "the rest": 5}, "shares_within_0.3_eV_of_the_conduction_band_bottom_percent": {"Sb 5p": 51, "Tl 6s": 24, "Tl 6p": 2, "Sb 5s": 1, "the rest": 22}, "shares_of_the_highest_filled_state_percent": {"Sb 5p": 96, "the rest": 4}, "shares_of_the_lowest_empty_state_percent": {"Sb 5p": 46, "Tl 6s": 23, "the rest": 32}}, "structure": {"cell": {"a": 7.41, "b": 17.164, "c": 7.42}, "sites": [["Cs", "8j", 0.24, 0.1702, 0], ["Na", "4a", 0, 0, 0.25], ["Tl", "4b", 0.5, 0, 0.25], ["Sb", "8j", 0.2247, 0.4041, 0]], "relaxed_in": "r²SCAN+rVV10", "starting_structure": "a calculated one from the Open Quantum Materials Database"}, "ground_state": {"method": "r²SCAN+rVV10", "program": "our DFT code", "energy_above_hull_meV_per_atom": 0, "magnetic_order": "none"}, "notes_on_the_results": {"notes": ["Part of Tl 6p lies far down, among the s bands, which pull its lower mark down to −9.2 eV, and can pull its centre too, which comes out at −3.50 eV, so neither is given as a value.", "The highest energy at which Cs 5p holds most of the states is −8.93 eV, with no empty range between that and the next filled states.", "The remaining notes are on the crystal's structure and ground state.", "In r²SCAN+rVV10, a gap as narrow as this crystal's is often half the real one, or less."]}, "run_times": {"this_property": ["Our DFT code, r²SCAN+rVV10 single point with density of states (12 atoms, 5×5×5 k-mesh, 8×8×8 k-mesh for the density of states): 21 s on 16 vCPUs (AMD EPYC)."]}}